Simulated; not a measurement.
{"formula": "Mn2Rh3In", "space_group": "Cmmm", "property": "plasma frequency and Fermi velocity", "method": {"name": "r²SCAN", "program": "The DFT code and BoltzTraP2 26.3.1", "known_error": "In our tests on 28 metals, its plasma frequencies missed the measured ones by 13% in the median and were mostly too high, most of all in the magnets Fe and FeSn, at 1.7 and 2.6 times the measured."}, "notes": ["BoltzTraP2 interpolated the bands from 3591 irreducible k-points. The sums over the Fermi surface are at 300 K, without spin–orbit coupling. The plasma frequency is Drude's, unscreened. All electrons are taken to have one mean free path λ, which isn't calculated. Correlations that make electrons heavier are left out.", "These are the figures of the magnetic order that is given, and can change much with that order.", "The remaining notes are on the crystal's structure and ground state.", "r²SCAN can give a metal moments that are too large, or that the real one lacks, and can choose the wrong order.", "r²SCAN's large moments on Mn made several metals' volumes over 5% too large in our tests."], "values": {"plasma_frequency_eV": 3.75, "rms_fermi_velocity_1e5_m_per_s": 4.37, "resistivity_times_mean_free_path_1e-16_ohm_m2": 16.4, "lowest_plasma_frequency_eV": 2.06, "highest_plasma_frequency_eV": 4.66, "resistivity_times_mean_free_path_along_best_axis_1e-16_ohm_m2": 10.3, "resistivity_times_mean_free_path_along_worst_axis_1e-16_ohm_m2": 50.7}, "structure": {"cell": {"a": 4.343, "b": 13.065, "c": 3.151}, "sites": [["Mn", "4i", 0, 0.331, 0], ["Rh", "2c", 0.5, 0, 0.5], ["Rh", "4j", 0, 0.1701, 0.5], ["In", "2a", 0, 0, 0]], "relaxed_in": "r²SCAN", "starting_structure": "a calculated one from the Alexandria database"}, "ground_state": {"method": "r²SCAN", "program": "dft", "energy_above_hull_meV_per_atom": 17, "magnetic_order": "antiferromagnetic"}, "notes_on_the_results": {"notes": ["The plasma frequency is 4.66 eV along c, 4.03 along a and 2.06 along b, with a root mean square of 3.75. On their own k-mesh, these sums have 0.42 states per eV and atom at the Fermi level.", "The resistivity times λ is 10.3 × 10⁻¹⁶ Ω m² along c, 15.1 along a and 50.7 along b, with a harmonic mean of 16.4."]}, "run_times": {"this_property": ["r²SCAN single point with band energies, 19 runs (12 atoms, 486 k-points, spin-polarised): from 33 s (bands at 90 k-points) to 1.9 min (bands at 448 k-points) on 16 vCPUs, summing to 21 min.", "BoltzTraP2, band interpolation and Boltzmann transport, 4 runs (12 atoms): from 6 s (18 bands, 90 irreducible k-points) to 15 s (22 bands, 1,320 irreducible k-points) on 4 vCPUs (AMD EPYC), summing to 37 s.", "BoltzTraP2, band interpolation and Boltzmann transport (12 atoms, 20 bands, 3,591 irreducible k-points): 47 s on 32 vCPUs (AMD EPYC).", "Together these used 6.0 vCPU-hours."]}}